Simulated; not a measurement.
{"formula": "ScGa3N4", "space_group": "Cm", "property": "point defect", "of": {"defect": "interstitial N"}, "method": {"name": "r²SCAN supercell at one k-point, searched from several starting structures in PBEsol, relaxed in VASP, given its energies by single points in our DFT code, corrected for its size, and set against HSE06's band edges, with VASP's changes of energy in a larger supercell of 144 atoms", "program": "VASP 6.6.1 for the supercells' structures, with our DFT code for their energies, our DFT code for the band edges and the permittivity, and pydefect 0.10.1 for the correction", "known_error": "This sort of defect wasn't checked systematically, but donors' levels deeper than 0.1 eV were 0.4 eV from measured ones on average, and anion vacancies' 0.6 eV, and localised holes were up to 0.8 eV too deep; formation energies were 0.5 eV off for Schottky and Frenkel pairs, nearly all in halides, and a like calculation of neutral oxygen vacancies was 0.8 eV off; those tests had no larger supercell. All those tests but the oxygen vacancies' had VASP's energies for the supercells, and not our DFT code's. The cells weren't relaxed again in our DFT code, which would usually change the energies only slightly. A capture's relaxation and emission peak are more sensitive to that."}, "notes": ["Charges from +3 to −3 were calculated, in a supercell of 72 atoms whose images lie 9.8 Å apart. There, at one mean-value k-point, away from Γ, VASP relaxed 72 defect structures with PBEsol, and then, with r²SCAN, the best at each charge that the defect held. A relaxation stops, often at its first step in the second functional, once it is predicted to gain under 4 meV more in the first or 8 meV in the second, and that gain is counted. One that runs out of steps may have up to 50 meV left. The size correction (after Kumagai and Oba) uses a static permittivity of 10.5 to 11.8 by axis.", "The remaining notes are on the crystal's structure and ground state.", "The gap in r²SCAN is typically 20 to 30% too narrow, by our tests."], "caution": "Some of these results are doubtful; see the notes after them.", "structure": {"cell": {"a": 11.922, "b": 3.263, "c": 5.664, "beta": 118.33}, "sites": [["Sc", "2a", 0, 0, 0], ["Ga", "2a", 0.2433, 0, 0.9038], ["Ga", "2a", 0.4974, 0, 0.4916], ["Ga", "2a", 0.7493, 0, 0.4161], ["N", "2a", 0.057, 0, 0.7067], ["N", "2a", 0.3067, 0, 0.3015], ["N", "2a", 0.5645, 0, 0.242], ["N", "2a", 0.8014, 0, 0.8011]], "relaxed_in": "r²SCAN", "starting_structure": "an ordered model of a disordered alloy, made by putting other elements into a structure from the Materials Project or the Crystallography Open Database and relaxing it with the learned potential PET-OMat"}, "values": {"host_band_gap_eV": 3.39, "stable_charges": [2, 1, 0, -1], "transition_levels": [{"charges": "+2/+1", "above_valence_band_eV": 1.34, "below_conduction_band_eV": 2.04}, {"charges": "+1/0", "above_valence_band_eV": null, "below_conduction_band_eV": null}, {"charges": "0/-1", "above_valence_band_eV": 2.13, "below_conduction_band_eV": 1.26, "kind": "hole localised at the defect"}], "formation_energy_with_fermi_level_at_valence_band_top_eV": {"+3": 1.4, "+2": 1.31, "+1": 2.66, "0": 4.07, "-1": 6.2}, "formation_energy_with_fermi_level_in_mid_gap_eV": 4.07, "growth_for_these_energies": {"favours_the_defect": "most", "chemical_potentials_from_elements_at_0_K_eV": {"N": -1.03}, "in_equilibrium_with": ["the phases into which the crystal would decompose, in its place", "N₂ gas at 1000 K and 1 bar"]}, "opposite_growth": {"chemical_potentials_from_elements_at_0_K_eV": {"N": -1.31}, "in_equilibrium_with": ["the phases into which the crystal would decompose, in its place", "elemental Ga", "solid ScN from the Materials Project"], "adds_to_formation_energy_eV": 0.28}, "unpaired_electrons": {"+2": 1, "+1": 0, "0": 1, "-1": 0}, "capture_of_a_carrier": {"charge_before": 2, "captures": "electron", "zero_phonon_line_eV": 2.05, "relaxation_energy_eV": 1.28, "mean_phonon_energy_meV": null, "huang_rhys_factor": null, "classical_barrier_to_nonradiative_capture_eV": null, "emission_peak_if_radiative_eV": null, "emission_width_at_300_K_eV": null}}, "ground_state": {"method": "r²SCAN", "program": "our DFT code", "energy_above_hull_meV_per_atom": 135, "magnetic_order": "none"}, "notes_on_the_results": {"notes": ["Aligned by the mean electrostatic potential, HSE06's valence-band top lies 0.54 eV below r²SCAN's, and its conduction-band bottom 0.28 eV above r²SCAN's, whose gap is 2.57 eV with the supercell's settings. Unless it is said below, a deep level stays put while those edges move, so its depth changes by that edge's shift.", "The formation energies and levels are from single points in our DFT code with r²SCAN, at the same k-point, on the structures that VASP relaxed: the perfect cell's and the defect's at charges of +3, +2, +1, 0, −1, −2 and −3, and also as the trapped hole distorts it. The elements' energies are our DFT code's too, as the chemical potentials are. The structures, the spins, the orbitals that decide which states count, the changes in the larger supercell and the relaxation that follows a capture are VASP's. So are r²SCAN's own gap and band edges above.", "With r²SCAN, VASP also relaxed the states that are stable or nearly so in a larger supercell, of 144 atoms whose images lie 12.4 Å apart, and corrected them likewise. That changed their energies by −0.17 eV at +3, −0.15 eV at +2, −0.14 eV at +1, −0.01 eV at 0, −0.01 eV at 0 with the hole trapped and −0.01 eV at −1. The results include those changes, while the structures, the relaxation that follows a capture and any other state's energy are the first cell's. Counting from the valence-band top, the first cell alone gave (+2/0) unsettled at 1.31 eV; (0/−1) at 2.13 eV.", "The level (+1/0) isn't settled, since if the localised hole comes out too deep, it comes out too near the valence band. The crossing (+1/−1) doesn't depend on that, and lies 1.77 eV above the valence-band top. At the level (0/−1) the hole is localised on and around one N (one with 1 N neighbour). Its energy is taken from the orbital that it empties, in the distorted cell with that orbital filled, since r²SCAN would spread it out, and moves with the valence-band top from r²SCAN to HSE06.", "At a charge of −1, it has 1 N at 1.46 Å, and one N atom has moved 0.8 Å away from it. At a charge of +1, it has 1 N at 1.27 Å, and one N atom has moved 0.7 Å away from it. At a charge of +2, with one unpaired electron and 56% of the atoms' spin on one N, it has 1 N at 1.20 Å. At a charge of 0 the defect has the localised hole. 29% of its orbital is on one N, with 26% on another N and 27% in all on two Sc nearby. The first N's bond to N, of 1.46 Å, shortens by 0.10 Å.", "At a charge of +3 it or the atoms near it can rearrange, but the best such structure that was found misses being stable by 0.09 eV where it comes nearest: it has 2 N at 1.31 to 1.35 Å, and one N atom has moved 0.9 Å towards it.", "These energies put the crystal 135 meV per atom above its competing phases of other formulas, so it is taken as level with them, which narrows the chemical potentials' range or fixes them. From its element at 0 K, whatever else that would form, it costs 1.03 eV less.", "At a charge of +2 the defect can capture an electron from the conduction-band bottom, which frees 2.05 eV. The atoms then rearrange, by 21.2 amu^½ Å in mass-weighted distance, and give 1.28 eV to phonons, so the emission peaks at 0.76 eV. Of that relaxation, 0.17 eV is the correction for the cell's size, mostly for the ions' polarisation beyond it. The motion and its forces are only those within the cell. An atom moves by 1.5 Å or more, so that distance is too long if a like site lies nearer. By the forces that set off that motion, the phonons' mean energy is 75 meV, and so the Huang–Rhys factor is 17. That makes the band 0.73 eV wide at half its height in the cold, and 0.77 eV at 300 K. The two states' parabolas cross 0.11 eV up, which is the classical barrier to capture without light. Any error in HSE06's gap passes into these energies. One pair of parabolas doesn't describe so long a move, so the phonons' energy, the Huang–Rhys factor and the barrier can't be trusted. By these energies so much of what the capture frees goes to phonons that it would hardly give light, so its peak and width are only for information. In our tests in GaN, this method's emission peaks were 0.15 to 0.9 eV too low.", "These numbers aren't settled, and are only for information. Counted from the valence-band top, the runs put the level (+1/0) at 1.41 eV.", "With the Fermi level at the valence-band top, the formation energy is 11.38 eV at a charge of −2 and 14.59 eV at −3. By these runs those charges are never stable, and in a larger cell the defect may not keep them.", "N₂ is taken as no richer than at 1000 K and 1 bar, and all else is at 0 K. No growth is in equilibrium with so unstable a crystal. Its own atoms' chemical potentials are on average 0.14 eV higher than those that are used, and one element's may be several times that, which would shift the formation energies, but not the levels.", "The size correction reaches 1.8 eV in the first supercell, so the energy at a charge of +3 is less sure. In GaN, two holes that spread as far over their neighbours as this one still came out about 0.2 eV too deep in the larger supercell. The charge +1 is stable by only 0.04 eV, which is within this method's error, so it may not be stable at all. Each charge's spin was chosen in PBEsol, at a k-point that splits degenerate levels, so a higher one may be the true one. Only its likeliest places were calculated, so a lower one may have been missed. Only the nearest neighbours are listed, so longer bonds may be left out. HSE06 often makes so wide a gap too narrow, by a few tenths of an eV or, in the widest, by over 2 eV, so levels may lie further from one edge or both than is given, and one just inside the true gap may be missed. The edges' error also passes into the formation energies of charged states, and of those with a shallow or localised carrier."]}, "run_times": {"this_property": ["Our DFT code, r²SCAN single point, 10 runs: from 5 s (8 atoms, 96 k-points) to 40 s (73 atoms, 1 k-point, spin-polarised) on 4 vCPUs (Intel Xeon), summing to 3.7 min.", "Our DFT code, HSE06 single point with band energies (8 atoms, 108 k-points, bands at 4 k-points): 42 s on 16 vCPUs (AMD EPYC).", "Our DFT code, r²SCAN single point with band energies, 2 runs (8 atoms, 225 k-points): 8 s (bands at 4 k-points) and 9 s (bands at 19 k-points) on 4 vCPUs.", "Our DFT code, r²SCAN DFPT Γ-point phonons, permittivity and Born charges with their ground state (8 atoms, 160 k-points, further k-points of its own for the field's response): 17 s on 16 vCPUs (AMD EPYC).", "pydefect, finite-size charge corrections, 88 runs: 1 to 4 s each on 4 vCPUs, summing to 3.4 min.", "Its runs, timed or not, include those on the perfect crystal, and any on an element, but not those behind its hull of competing phases."]}}